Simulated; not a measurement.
{"material": "amorphous SiO₂/largely crystalline HfO₂ with an oxide layer of 75% Ba and 25% B", "family": "dipole layers between amorphous silica and largely crystalline hafnia", "design": {"dopant": "B", "codopant": "Ba", "share": 75}, "added_cations_1e14_per_cm2": {"B": 1.81, "Ba": 5.44}, "method": "Learned potentials made this structure. NEP89 quenched the two films, and PET-MAD relaxed them, and then, with every mass set to 25 u, melted the middle of the stack at 5000 K, held it at 3200 K for 4.5 ps, cooled it to 1400 K in 9 ps and then to 100 K, and relaxed it. r²SCAN at 500 eV (PAW, Γ point, dipole correction) then relaxed it for up to 12 steps, towards 0.12 eV/Å. Atoms tagged 0 stayed where the potentials put them, and those tagged 2 moved as one body. The undoped stacks' and crystalline oxides' values were calculated beforehand in the DFT code, with the same PAW files. A threshold shift is the vacuum step of a blank, which is the same stack with a layer of HfO₂, less this stack's.", "check_against_measurements": "This method missed its check: for six elements, differences between mean shifts were 0.32 V off, where 0.25 was allowed and predicting no change gives 0.44. That supports a large change's direction, and not its size. The other quantities are unchecked. No measured shift was compared for B. No measured shift was compared for Ba.", "limits": "There is no silicon channel, gate metal or fixed charge, and the layer was put at the interface by hand. The potentials have no explicit long-range electrostatics. PET-MAD's energies favour large dipoles more than r²SCAN's do, so it probably exaggerates differences between layers. The slab's free faces can set its gap. The melt's height is fixed by an assumed volume for each oxide, which the added thickness mostly repeats.", "note": "This is one small glass. Its step scatters from glass to glass by 0.6 to 1.2 V, depending on the layer, so only the mean of many is a prediction. A state's shares are as the DFT code divides it among the atoms, and another division would give other shares.", "zero_of_the_shifts": "The blank only adds HfO₂ to HfO₂, which should shift nothing, yet its vacuum step lies 0.26 ± 0.05 V from that of the stack with no layer, for an unknown cause. So the zero of these shifts is unsure by about that much, and those from the blank were mostly more negative than the measured ones.", "threshold_shift_of_all_cells_V": {"mean": -1.201, "standard_error": 0.093, "cells": 127, "mean_from_the_stack_with_no_layer": -0.94}, "r2SCAN": {"vacuum_step_hafnia_less_silica_eV": 0.284, "slab_gap_eV": 3.786, "highest_filled_state_shares": {"O": 0.95, "Si": 0.0, "Hf": 0.05, "Ba": 0.0, "B": 0.0}, "lowest_empty_state_shares": {"O": 0.67, "Si": 0.24, "Hf": 0.03, "Ba": 0.05, "B": 0.0}, "threshold_shift_V": -1.252, "largest_force_left_eV_per_angstrom": 1.795, "dopants": {"B": {"effective_coordination_number": 2.95, "oxygen_bond_angstrom": 1.365, "share_of_its_oxygens_on_Si": 0.5, "share_of_its_oxygens_on_Hf": 0.33}, "Ba": {"effective_coordination_number": 6.33, "oxygen_bond_angstrom": 2.728, "share_of_its_oxygens_on_Si": 0.34, "share_of_its_oxygens_on_Hf": 0.76}}, "Si_O_Si_bridges": 42, "oxygens_on_one_Si": 12, "O_O_bonds": 0}, "structure_from_the_learned_potentials": {"cell_angstrom": [10.5, 10.5, 30.0], "elements": "O O O Si O O Si O O Si Si Si O O Si Si O Si O Si O Si Si Si O O Si O Si O O O Si Si O O Si O O Si O O Si O O O O O O O O O O Si O Si Si O O Si O O O O O O O O Si O O O O Hf Hf O O O O O O O O Hf Hf O O Hf O O O Hf O O O O Hf Hf O O O O Hf O Hf O O O Hf O Hf Hf O O O O O Hf Hf Hf O O O Hf Hf O O Hf O Hf O O O Hf O Hf O O O O Hf O Hf O Ba O B O O O Ba O O Ba O B O Ba Ba O Ba", "tags": "01101111001111000100001000001101110101111011110100001100111001111000101021211221222121121211111111222211122221221211122112212211122222112112221111111111111111111", "positions_angstrom": [[9.99, 1.163, 5.657], [8.774, 2.496, 12.656], [10.223, 7.028, 18.502], [6.334, 0.602, 7.447], [10.096, 8.241, 9.646], [8.762, 5.058, 12.231], [8.91, 3.602, 11.496], [0.368, 9.38, 11.732], [8.33, 4.993, 8.149], [7.31, 4.896, 9.413], [10.366, 1.977, 9.608], [4.23, 8.772, 10.095], [8.269, 9.693, 10.986], [10.264, 3.273, 10.622], [10.016, 8.405, 8.037], [2.273, 7.023, 7.267], [2.165, 5.665, 6.369], [7.79, 6.286, 11.75], [5.89, 4.426, 8.733], [10.462, 2.546, 6.446], [2.137, 4.033, 8.438], [7.879, 7.685, 6.223], [4.671, 6.094, 11.645], [8.198, 4.75, 6.532], [9.816, 9.944, 7.536], [5.176, 10.099, 6.895], [4.969, 8.501, 7.117], [7.59, 0.715, 6.428], [8.325, 2.114, 14.182], [7.467, 6.313, 10.15], [8.616, 7.689, 7.661], [7.216, 0.939, 14.271], [2.222, 4.793, 12.592], [9.514, 8.683, 11.097], [2.608, 6.528, 8.792], [7.676, 3.704, 10.438], [9.007, 10.452, 6.212], [2.515, 3.16, 12.563], [4.18, 5.165, 10.368], [7.682, 0.446, 10.192], [2.298, 0.496, 12.318], [3.49, 7.952, 6.672], [5.049, 10.184, 17.005], [8.804, 7.537, 12.03], [8.911, 1.359, 9.815], [9.634, 1.797, 15.07], [8.546, 9.016, 5.46], [3.665, 5.616, 12.834], [6.987, 0.029, 8.812], [0.841, 7.789, 7.316], [8.214, 6.169, 5.69], [1.482, 3.083, 6.085], [4.375, 7.624, 11.212], [3.331, 1.788, 12.427], [6.249, 7.796, 6.379], [5.566, 3.624, 7.334], [2.669, 5.14, 9.648], [5.789, 1.149, 16.647], [1.003, 0.913, 10.078], [2.477, 4.132, 6.853], [10.492, 2.224, 8.029], [7.398, 3.35, 14.845], [3.783, 9.826, 16.124], [2.656, 9.321, 10.163], [6.223, 6.082, 12.276], [5.664, 2.043, 7.647], [4.088, 3.887, 6.706], [4.992, 8.235, 8.706], [1.595, 10.237, 11.029], [6.736, 4.058, 6.286], [1.762, 5.126, 11.01], [9.41, 3.754, 6.102], [3.538, 0.399, 22.526], [8.974, 0.433, 20.354], [2.126, 5.656, 23.011], [7.597, 2.125, 20.81], [5.123, 7.133, 19.24], [8.747, 2.157, 24.491], [8.749, 9.153, 24.492], [10.07, 9.089, 20.259], [1.011, 0.406, 22.726], [6.262, 3.907, 22.726], [0.689, 9.157, 24.538], [8.939, 3.912, 20.311], [10.043, 0.405, 24.118], [1.254, 5.162, 13.786], [2.485, 3.864, 19.161], [2.127, 9.156, 23.012], [7.97, 7.52, 18.613], [8.748, 5.657, 24.493], [2.241, 7.622, 18.757], [1.115, 2.2, 19.206], [7.599, 3.637, 18.765], [10.215, 0.601, 18.673], [10.426, 3.966, 18.74], [4.856, 9.223, 20.736], [9.029, 7.278, 20.468], [5.645, 2.242, 14.969], [8.79, 7.4, 22.534], [3.497, 9.154, 24.484], [8.791, 0.401, 22.535], [0.688, 2.157, 24.539], [1.007, 9.361, 18.791], [4.508, 3.751, 15.611], [1.267, 5.56, 19.166], [6.263, 0.408, 22.726], [3.537, 3.903, 22.528], [1.009, 3.906, 22.723], [4.79, 7.406, 24.113], [2.492, 5.92, 20.795], [7.378, 9.157, 23.019], [2.125, 2.157, 23.011], [7.656, 5.65, 20.859], [5.936, 2.156, 24.54], [2.088, 5.377, 17.11], [5.065, 10.038, 10.647], [2.23, 1.901, 20.895], [4.79, 0.405, 24.112], [10.043, 3.905, 24.117], [3.228, 3.726, 17.217], [2.268, 9.248, 20.835], [1.012, 7.405, 22.725], [6.264, 7.407, 22.728], [6.349, 2.014, 18.995], [4.79, 3.906, 24.112], [5.937, 5.656, 24.54], [8.831, 6.469, 16.598], [6.251, 8.874, 19.294], [2.28, 0.434, 18.819], [7.377, 2.157, 23.018], [3.495, 2.154, 24.482], [3.497, 5.657, 24.483], [0.69, 5.655, 24.538], [10.042, 7.405, 24.117], [4.281, 1.755, 11.124], [3.497, 7.683, 20.388], [3.539, 7.402, 22.527], [10.089, 2.197, 20.603], [7.601, 9.004, 20.856], [8.788, 3.904, 22.535], [7.378, 5.657, 23.02], [5.937, 9.158, 24.539], [3.638, 0.459, 20.407], [7.506, 0.268, 18.899], [4.84, 4.542, 20.505], [1.779, 2.448, 16.986], [9.033, 7.002, 17.799], [0.693, 9.242, 16.812], [4.873, 10.468, 18.624], [5.019, 1.91, 20.417], [10.313, 4.347, 15.75], [5.018, 3.424, 18.177], [6.576, 1.255, 11.06], [1.665, 0.654, 15.263], [4.199, 1.536, 13.766], [5.289, 0.844, 10.943], [6.177, 9.005, 17.109], [6.499, 5.449, 17.195], [8.567, 10.178, 16.514], [10.243, 5.64, 20.627], [2.413, 7.534, 15.95]]}, "structure_after_r2SCAN": {"cell_angstrom": [10.5, 10.5, 30.0], "elements": "O O O Si O O Si O O Si Si Si O O Si Si O Si O Si O Si Si Si O O Si O Si O O O Si Si O O Si O O Si O O Si O O O O O O O O O O Si O Si Si O O Si O O O O O O O O Si O O O O Hf Hf O O O O O O O O Hf Hf O O Hf O O O Hf O O O O Hf Hf O O O O Hf O Hf O O O Hf O Hf Hf O O O O O Hf Hf Hf O O O Hf Hf O O Hf O Hf O O O Hf O Hf O O O O Hf O Hf O Ba O B O O O Ba O O Ba O B O Ba Ba O Ba", "tags": "01101111001111000100001000001101110101111011110100001100111001111000101021211221222121121211111111222211122221221211122112212211122222112112221111111111111111111", "positions_angstrom": [[9.99, 1.163, 5.657], [8.867, 2.527, 12.677], [10.347, 6.16, 18.028], [6.334, 0.602, 7.447], [10.088, 8.215, 9.637], [8.761, 5.064, 12.203], [8.926, 3.6, 11.488], [0.368, 9.341, 11.704], [8.33, 4.993, 8.149], [7.31, 4.896, 9.413], [10.376, 1.973, 9.607], [4.241, 8.772, 10.102], [8.27, 9.678, 10.959], [10.275, 3.28, 10.594], [10.016, 8.405, 8.037], [2.273, 7.023, 7.267], [2.165, 5.665, 6.369], [7.773, 6.279, 11.75], [5.89, 4.426, 8.733], [10.462, 2.546, 6.446], [2.137, 4.033, 8.438], [7.879, 7.685, 6.223], [4.657, 6.078, 11.637], [8.198, 4.75, 6.532], [9.816, 9.944, 7.536], [5.176, 10.099, 6.895], [4.969, 8.501, 7.117], [7.59, 0.715, 6.428], [8.222, 1.702, 13.962], [7.443, 6.313, 10.152], [8.616, 7.689, 7.661], [6.841, 0.881, 13.564], [2.204, 4.704, 12.533], [9.505, 8.663, 11.084], [2.608, 6.528, 8.792], [7.694, 3.701, 10.423], [9.007, 10.452, 6.212], [2.513, 3.088, 12.556], [4.184, 5.162, 10.345], [7.696, 0.444, 10.176], [2.259, 0.439, 12.261], [3.49, 7.952, 6.672], [5.214, 9.248, 16.466], [8.776, 7.543, 12.034], [8.933, 1.347, 9.819], [9.437, 0.926, 14.714], [8.546, 9.016, 5.46], [3.625, 5.58, 12.798], [6.987, 0.029, 8.812], [0.841, 7.789, 7.316], [8.214, 6.169, 5.69], [1.482, 3.083, 6.085], [4.36, 7.611, 11.213], [3.311, 1.692, 12.532], [6.249, 7.796, 6.379], [5.566, 3.624, 7.334], [2.673, 5.132, 9.632], [6.04, 0.199, 16.24], [1.003, 0.881, 10.025], [2.477, 4.132, 6.853], [10.492, 2.224, 8.029], [7.523, 2.838, 15.025], [3.947, 8.997, 15.549], [2.66, 9.3, 10.118], [6.205, 6.075, 12.279], [5.664, 2.043, 7.647], [4.088, 3.887, 6.706], [4.992, 8.235, 8.706], [1.582, 10.203, 10.976], [6.736, 4.058, 6.286], [1.762, 5.07, 10.97], [9.41, 3.754, 6.102], [3.73, -0.422, 21.992], [9.134, -0.388, 19.837], [2.318, 4.835, 22.477], [7.783, 1.286, 20.261], [5.29, 6.263, 18.752], [8.938, 1.336, 23.957], [8.94, 8.332, 23.958], [10.245, 8.268, 19.744], [1.203, -0.415, 22.192], [6.454, 3.086, 22.192], [0.881, 8.336, 24.004], [9.11, 3.088, 19.803], [10.234, -0.416, 23.584], [1.197, 5.064, 13.684], [2.708, 3.074, 18.617], [2.319, 8.335, 22.478], [8.132, 6.762, 18.115], [8.939, 4.836, 23.96], [2.389, 6.793, 18.274], [1.285, 1.387, 18.71], [7.737, 2.854, 18.268], [10.376, -0.203, 18.155], [10.6, 3.146, 18.257], [5.044, 8.383, 20.267], [9.194, 6.452, 19.955], [5.655, 1.858, 15.01], [8.982, 6.579, 22.0], [3.689, 8.332, 23.95], [8.982, -0.42, 22.001], [0.88, 1.336, 24.005], [1.181, 8.544, 18.307], [4.575, 3.652, 15.119], [1.418, 4.774, 18.698], [6.455, -0.413, 22.192], [3.729, 3.082, 21.994], [1.201, 3.085, 22.189], [4.982, 6.585, 23.579], [2.704, 5.079, 20.281], [7.57, 8.336, 22.485], [2.317, 1.336, 22.477], [7.827, 4.836, 20.324], [6.128, 1.335, 24.006], [2.06, 4.632, 16.654], [5.076, 10.026, 10.672], [2.444, 1.09, 20.35], [4.982, -0.416, 23.578], [10.234, 3.084, 23.583], [3.287, 3.065, 16.673], [2.451, 8.445, 20.285], [1.204, 6.584, 22.191], [6.455, 6.586, 22.194], [6.583, 1.18, 18.359], [4.982, 3.084, 23.578], [6.129, 4.834, 24.006], [8.96, 5.733, 16.101], [6.406, 8.03, 18.798], [2.44, -0.351, 18.248], [7.569, 1.336, 22.484], [3.687, 1.333, 23.948], [3.689, 4.836, 23.949], [0.882, 4.834, 24.004], [10.234, 6.584, 23.583], [4.334, 1.736, 11.287], [3.682, 6.851, 19.881], [3.731, 6.58, 21.993], [10.279, 1.37, 20.099], [7.78, 8.191, 20.341], [8.979, 3.083, 22.001], [7.569, 4.836, 22.486], [6.128, 8.337, 24.005], [3.82, -0.385, 19.853], [7.66, -0.601, 18.362], [5.025, 3.621, 19.913], [1.905, 1.748, 16.389], [9.176, 6.22, 17.31], [0.778, 8.381, 16.354], [4.944, 9.418, 18.082], [5.207, 1.06, 19.731], [10.345, 3.599, 15.463], [5.213, 2.417, 17.321], [6.598, 1.281, 10.996], [1.755, -0.203, 14.922], [4.001, 1.275, 13.924], [5.319, 0.834, 10.992], [6.319, 8.047, 16.552], [6.564, 4.887, 16.662], [8.725, 9.219, 16.042], [10.422, 4.822, 20.161], [2.532, 6.708, 15.361]]}, "run_times": ["melt and quench of 2 cells with the learned potential PET-MAD, 64 runs (161 atoms): 2,412 to 5,776 s each on 4 vCPUs (AMD EPYC, Intel Xeon).", "r²SCAN relaxation, 127 runs (161 atoms): 145 to 1,361 s each on 16 vCPUs (AMD EPYC, Intel Xeon).", "HSE06 single point, 4 runs (161 atoms): 415 to 1,049 s each on 16 vCPUs (AMD EPYC, Intel Xeon)."]}